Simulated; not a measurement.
{"formula": "Ca2MnAlO5", "space_group": "Ima2", "property": "vacancy", "of": {"defect": "Mn vacancy", "charge": 0}, "method": {"name": "r²SCAN+U (U = 1.7 eV on Mn) supercell, relaxed in a fixed cell", "program": "dft", "known_error": ""}, "notes": ["The remaining notes are on the crystal's structure and ground state.", "r²SCAN+U can choose the wrong magnetic order, or give one to a crystal that really has none."], "caution": "The crystal's structure or ground state is in some doubt; see the notes after the results.", "structure": {"cell": {"a": 14.712, "b": 5.544, "c": 5.279}, "sites": [["Ca", "8c", 0.111, 0.0291, 0], ["Mn", "4a", 0, 0, 0.4901], ["Al", "4b", 0.25, 0.5733, 0.0306], ["O", "4b", 0.25, 0.6441, 0.3641], ["O", "8c", 0.0135, 0.7465, 0.2417], ["O", "8c", 0.148, 0.0709, 0.4602]], "relaxed_in": "r²SCAN+U (U = 1.7 eV on Mn)", "starting_structure": "a measured one from the Crystallography Open Database"}, "values": {"formation_energy_with_its_atom_put_in_its_element_eV": null, "element_as": null, "change_of_net_moment_muB": null}, "ground_state": {"method": "r²SCAN+U", "program": "dft", "energy_above_hull_meV_per_atom": 3, "magnetic_order": "ferromagnetic", "kind_of_order_is_decided_in_this_method": false}, "notes_on_the_results": {"notes": ["Its energy isn't settled. One Mn lies 7.4 Å away, about as far as the supercell reaches, yet its bond to one O, which is 5.2 Å from the defect, goes from 2.22 to 1.95 Å. So the distortion may be that of the defect and its copies together, and a lone one's may differ. In a supercell of 90 atoms that repeats every 11.2 Å, the calculation gave 4.10 eV for the vacancy, against Mn's fitted energy. The cell's net moment changed by −7.00 μB. A lone vacancy's energy in this crystal may be very different, so nothing here counts as a value. A learned potential (PET-OMat) gave DFT its first guess.", "The remaining notes are on the crystal's structure and ground state.", "The gap depends on the magnetic order: on the k-points of the final runs in r²SCAN+U, an order with opposed spins at +4.6 meV per Mn has a gap of about 1.3 eV, where the given order has none.", "The crystal comes out as a metal with its U, which suits insulators: a U favours moments, and an order of charges or orbitals that would open a gap can be missed."]}, "run_times": {"this_property": ["The learned potential PET-OMat, relaxations of a supercell with a vacancy (89 atoms, 1 defect position): 99 s on 16 vCPUs (AMD EPYC).", "r²SCAN+U relaxation in a fixed cell, 3 runs (16 k-points, spin-polarised): from 3.6 min (90 atoms, 7 steps) to 6.1 min (89 atoms, 13 steps) on 16 vCPUs (AMD EPYC), summing to 15 min.", "r²SCAN+U single point, 2 runs (spin-polarised): 74 s (18 atoms, 640 k-points) and 2.0 min (89 atoms, 16 k-points) on 16 vCPUs (AMD EPYC).", "r²SCAN+U single point (18 atoms, 80 k-points, spin-polarised): 40 s on 4 vCPUs (AMD EPYC).", "r²SCAN+U single point (89 atoms, 128 k-points, spin-polarised): 6.4 min on 32 vCPUs (AMD EPYC).", "Together these used 8.9 vCPU-hours.", "Its runs, timed or not, include those on the perfect crystal, but not any shared ones behind its element's energy."]}}